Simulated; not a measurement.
{"formula": "K2CuU3S8", "space_group": "R3m", "property": "relaxed structure and formation energy", "method": {"name": "r²SCAN+rVV10", "program": "dft", "known_error": "On compounds of Pa to Cm in our tests, with or without rVV10, it missed over 50 measured formation enthalpies by 0.07 to 0.08 eV per atom and 147 volumes by 2.2% on average. Its competing phases and elements may have used any of our builds. Put on one zero, their energies agreed within 0.13 meV per atom in nine of ten, but about one magnetic run in fifty ended in another state."}, "notes": ["A learned potential took the relaxation's first steps, and DFT finished it. No distortion of lower symmetry was looked for, except any that an order of spins or orbitals brings, so the crystal may be unstable against one.", "The values with spin–orbit coupling rest on a further run, with no atom moved and the spins started along c. All the others leave it out. With Pa to Cm we haven't tested the coupling's effect on the formation energy against measurement, and it can differ much between functionals and between programs.", "The hull is built from a list of measured and predicted phases of these elements, in the same method. Most of those were relaxed by a learned potential and then loosely by DFT, which in a few left the potential's cell as it was.", "In our tests the cohesive energies of 22 transition metals missed by 0.4 eV per atom on average, and a compound carries its elements' errors in proportion.", "In our tests the cohesive energies of Th to Cm missed by up to 1 eV per atom.", "A label such as K1 counts that element's sites, in the structure's order.", "The formation energy is relative to bcc K, fcc Cu, α-U and orthorhombic S₈.", "Our list of phases has no other structure of this formula, so none was compared.", "A partly filled 5f shell has several states in r²SCAN, and a calculation can end in one that is up to 0.1 eV per atom above the lowest, with another gap and another ranking of the magnetic orders.", "The moments on uranium are the spins alone, without the orbital moment, which opposes the spin and is usually as large or larger. The real moments on uranium, and their order, may be quite different, or they may vanish.", "Uranium has no stable isotope, so this crystal is radioactive.", "Its two gaps alone don't show whether spin–orbit coupling has inverted the bands.", "r²SCAN+rVV10 can give a metal moments that are too large, or that the real one lacks, and can choose the wrong order."], "caution": "Some of these results are doubtful; see the notes after them.", "values": {"formation_energy_eV_per_atom": -1.483, "energy_above_hull_meV_per_atom": 115, "cohesive_energy_eV_per_atom": 4.96, "band_gap_eV": 0.0, "states_at_fermi_level_per_eV_per_atom": 0.13, "unenhanced_sommerfeld_coefficient_mJ_per_K2_per_mol_of_atoms": 0.31, "density_g_per_cm3": 4.43, "volume_Å3_per_atom": 29.79, "magnetic_order": "ferromagnetic", "kind_of_order_is_decided_in_this_method": false, "net_moment_μB_per_formula_unit": 5.0, "formation_energy_with_spin_orbit_eV_per_atom": -1.496, "band_gap_with_spin_orbit_eV": 0.07, "dimensions_of_bonding": 3, "is_polar": true, "nearest_neighbours_Å": {"Cu–S": 2.29, "U–S": 2.63, "K–S": 3.02}, "neighbours": {"K1": "6 S (3 at 3.18 and 3 at 3.29 Å)", "K2": "4 S (3 at 3.02 and 1 at 3.03 Å) [KS₄, with angles of 91 and 124°]", "Cu": "3 S at 2.29 Å [CuS₃ trigonal plane]", "U": "6 S (2 at 2.63, 1 at 2.70 and 3 at 2.71 Å) [US₆ octahedron, angles 84 to 97°]", "S1": "3 U at 2.71 Å and 1 K at 3.03 Å", "S2": "3 U at 2.70 Å", "S3": "2 U at 2.63 Å (98° apart) and 2 K at 3.02 and 3.18 Å", "S4": "1 Cu at 2.29 Å, 2 U at 2.71 Å and 1 K at 3.29 Å"}, "shortest_distances_of_other_pairs_Å": {"U–U": 3.97}, "lowest_mixture_of_other_formulas": [{"formula": "KU2S5", "space_group": "Immm", "share_of_atoms": 0.571, "formation_energy_eV_per_atom": -1.687, "structure_is_from": "Alexandria"}, {"formula": "KCuUS3", "space_group": "Cmcm", "share_of_atoms": 0.429, "formation_energy_eV_per_atom": -1.479, "structure_is_from": "the Materials Project"}], "energy_above_that_mixture_meV_per_atom": 115}, "structure": {"cell": {"a": 7.948, "c": 22.865}, "sites": [["K", "3a", 0, 0, 0], ["K", "3a", 0, 0, 0.3637], ["Cu", "3a", 0, 0, 0.5575], ["U", "9b", 0.1666, 0.8334, 0.8344], ["S", "3a", 0, 0, 0.2309], ["S", "3a", 0, 0, 0.7718], ["S", "9b", 0.1519, 0.8481, 0.1049], ["S", "9b", 0.1662, 0.8338, 0.5639]], "relaxed_in": "r²SCAN+rVV10", "before_relaxation": {"source": "a calculated one from the Alexandria database", "space_group": "R3m", "cell": {"a": 7.937, "c": 23.439}, "sites": [["K", "3a", 0, 0, 0], ["K", "3a", 0, 0, 0.363], ["Cu", "3a", 0, 0, 0.5571], ["U", "9b", 0.1671, 0.8329, 0.8343], ["S", "3a", 0, 0, 0.2296], ["S", "3a", 0, 0, 0.7743], ["S", "9b", 0.1509, 0.8491, 0.1054], ["S", "9b", 0.1673, 0.8327, 0.5626]]}}, "notes_on_the_results": {"notes": ["The states at the Fermi level are averaged over about 0.1 eV. Its bands overlap so little that this average may be what gives it most of them, so they and the Sommerfeld coefficient are only rough.", "Through its 3 S, Cu shares corners with 6 U. Through its 6 S, U shares edges with 4 U, and corners with 2 Cu. That count leaves out K.", "The magnetic order is undecided, since an order that lay near or below parallel spins in rougher runs has no final run on this structure.", "A distortion to a lower symmetry strains the crystal by up to 0.4% and shifts atoms by up to 0.03 Å, which is averaged out in the structure that is given. Before that averaging, 2/3 of U has 6 S at 2.62 to 2.71 Å and 1/3 has 6 S (2 at 2.65, 3 at 2.73 and 1 at 2.75 Å).", "Any gap is under 0.05 eV, as the valence and conduction bands touch or nearly do. They are at most 0.02 eV apart. r²SCAN puts the filled 5f levels of uranium too high and the empty ones too low, which can close a gap, and then makes its magnetic order unreliable.", "Its bands, in r²SCAN+rVV10, touch or overlap only slightly, and that functional can close a real gap."]}, "run_times": {"relaxation_and_ground_state": ["The learned potential PET-OMat, first guess at the structure, which DFT may not use (14 atoms): 7 s on 4 vCPUs (AMD EPYC).", "r²SCAN+rVV10 single point (14 atoms, 25 k-points, spin-polarised): 1.8 min on 4 vCPUs (AMD EPYC).", "r²SCAN+rVV10 single point, 5 runs (spin-polarised): from 34 s (14 atoms, 100 k-points, light settings) to 2.1 min (14 atoms, 400 k-points) on 16 vCPUs (AMD EPYC), summing to 6.4 min.", "r²SCAN+rVV10 relaxation, 2 runs (spin-polarised): 5.0 min (14 atoms, 100 k-points, 8 steps) and 24 min (28 atoms, 64 k-points, 7 steps) on 16 vCPUs (Intel Xeon).", "r²SCAN+rVV10 single point (14 atoms, 100 k-points, light settings): 12 s on 4 vCPUs (AMD EPYC).", "r²SCAN+rVV10 single point, 10 runs (spin-polarised): from 13 s (14 atoms, 100 k-points, light settings) to 4.0 min (28 atoms, 200 k-points) on 16 vCPUs, summing to 13 min.", "r²SCAN+rVV10 single point with band energies, 4 runs (14 atoms, 240 k-points, spin-polarised): from 76 s (bands at 15 k-points) to 2.1 min (bands at 196 k-points) on 16 vCPUs (Intel Xeon), summing to 6.0 min.", "r²SCAN+rVV10 single point with density of states (14 atoms, 48 k-points, 384-point k-mesh for the density of states, spin-polarised): 4.6 min on 16 vCPUs (Intel Xeon).", "r²SCAN+rVV10+SOC single point with density of states (14 atoms, 48 k-points, 384-point k-mesh for the density of states): 11 min on 16 vCPUs (Intel Xeon).", "r²SCAN+rVV10+SOC single point with band energies, 2 runs (14 atoms, 48 k-points): 79 s (bands at 17 k-points) and 2.3 min (with a search for the band edges over many further k-points) on 16 vCPUs (Intel Xeon).", "Together these used 20 vCPU-hours."]}}